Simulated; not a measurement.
{"material": "amorphous SiO₂/largely crystalline HfO₂ with an oxide layer of 75% Ca and 25% Ti", "family": "dipole layers between amorphous silica and largely crystalline hafnia", "design": {"dopant": "Ti", "codopant": "Ca", "share": 75}, "added_cations_1e14_per_cm2": {"Ca": 5.44, "Ti": 1.81}, "method": "Learned potentials made this structure. NEP89 quenched the two films, and PET-MAD relaxed them, and then, with every mass set to 25 u, melted the middle of the stack at 5000 K, held it at 3200 K for 4.5 ps, cooled it to 1400 K in 9 ps and then to 100 K, and relaxed it. r²SCAN at 500 eV (PAW, Γ point, dipole correction) then relaxed it for up to 12 steps, towards 0.12 eV/Å. Atoms tagged 0 stayed where the potentials put them, and those tagged 2 moved as one body. The undoped stacks' and crystalline oxides' values were calculated beforehand in the DFT code, with the same PAW files. A threshold shift is the vacuum step of a blank, which is the same stack with a layer of HfO₂, less this stack's.", "check_against_measurements": "This method missed its check: for six elements, differences between mean shifts were 0.32 V off, where 0.25 was allowed and predicting no change gives 0.44. That supports a large change's direction, and not its size. The other quantities are unchecked. No measured shift was compared for Ca. Measured with Ti alone, in other stacks: about +0.25 V for 1 nm of its oxide (Maeng et al., Applied Physics Letters 96, 082905, 2010).", "limits": "There is no silicon channel, gate metal or fixed charge, and the layer was put at the interface by hand. The potentials have no explicit long-range electrostatics. PET-MAD's energies favour large dipoles more than r²SCAN's do, so it probably exaggerates differences between layers. The slab's free faces can set its gap. The melt's height is fixed by an assumed volume for each oxide, which the added thickness mostly repeats.", "note": "This is one small glass. Its step scatters from glass to glass by 0.6 to 1.2 V, depending on the layer, so only the mean of many is a prediction. A state's shares are as the DFT code divides it among the atoms, and another division would give other shares.", "zero_of_the_shifts": "The blank only adds HfO₂ to HfO₂, which should shift nothing, yet its vacuum step lies 0.26 ± 0.05 V from that of the stack with no layer, for an unknown cause. So the zero of these shifts is unsure by about that much, and those from the blank were mostly more negative than the measured ones.", "threshold_shift_of_all_cells_V": {"mean": -0.563, "standard_error": 0.072, "cells": 128, "mean_from_the_stack_with_no_layer": -0.298}, "r2SCAN": {"vacuum_step_hafnia_less_silica_eV": -1.203, "slab_gap_eV": 3.296, "highest_filled_state_shares": {"O": 0.94, "Si": 0.0, "Hf": 0.04, "Ca": 0.01, "Ti": 0.0}, "lowest_empty_state_shares": {"O": 0.2, "Si": 0.0, "Hf": 0.02, "Ca": 0.01, "Ti": 0.76}, "threshold_shift_V": -0.088, "largest_force_left_eV_per_angstrom": 0.046, "dopants": {"Ca": {"effective_coordination_number": 5.21, "oxygen_bond_angstrom": 2.346, "share_of_its_oxygens_on_Si": 0.48, "share_of_its_oxygens_on_Hf": 0.59}, "Ti": {"effective_coordination_number": 4.37, "oxygen_bond_angstrom": 1.85, "share_of_its_oxygens_on_Si": 0.25, "share_of_its_oxygens_on_Hf": 0.62}}, "Si_O_Si_bridges": 43, "oxygens_on_one_Si": 10, "O_O_bonds": 0}, "structure_from_the_learned_potentials": {"cell_angstrom": [10.5, 10.5, 29.0], "elements": "O Si O Si O O O Si Si Si Si O O O O O O O Si O O O O O O O O Si Si O O O Si Si Si Si O O O O O Si O Si Si O O Si O O O Si Si Si O O Si O O O O O O O O O O Si Si O O Si O O O Hf Hf O O O O Hf Hf O O Hf O O O Hf Hf O Hf O O O O O O Hf Hf Hf O Hf Hf O O O O O O O O O Hf Hf Hf O O O O Hf Hf O O O Hf O O Hf O Hf Hf O Hf O O O O Hf O O O O Ca Ca Ti Ca O Ca O Ca O O O Ti O O O Ca O O", "tags": "000111001000100001110011001000101100001100001110000111111100111110111110122111221122221221111121112222111211111111122221222222111121212122122222111111111111111111", "positions_angstrom": [[5.39, 8.342, 6.022], [2.246, 3.444, 6.106], [2.34, 6.485, 8.09], [3.83, 7.546, 11.169], [0.346, 6.617, 9.678], [5.431, 9.815, 12.844], [1.194, 2.421, 5.388], [0.856, 8.887, 6.604], [7.779, 4.473, 10.273], [4.861, 2.137, 6.72], [2.404, 6.354, 6.461], [0.125, 1.775, 7.713], [9.535, 9.581, 10.782], [1.341, 10.381, 6.167], [5.27, 7.155, 8.338], [6.27, 3.005, 6.732], [5.158, 4.375, 8.581], [1.598, 1.772, 9.903], [2.506, 2.201, 11.204], [5.99, 7.134, 12.923], [3.773, 2.955, 5.813], [7.704, 4.504, 8.616], [0.149, 8.063, 15.234], [3.42, 3.373, 10.478], [3.962, 6.274, 6.092], [1.108, 8.76, 8.202], [2.447, 7.834, 10.404], [6.443, 4.4, 7.585], [5.823, 9.786, 6.636], [7.312, 9.922, 6.047], [7.401, 0.42, 10.424], [1.628, 7.661, 5.866], [5.601, 5.64, 12.25], [6.978, 1.832, 11.02], [0.986, 2.712, 8.693], [5.941, 8.342, 9.193], [6.418, 5.698, 6.593], [5.719, 9.681, 8.264], [3.63, 1.136, 11.849], [9.251, 8.012, 12.945], [4.353, 1.982, 8.272], [0.433, 1.247, 6.21], [5.031, 0.62, 6.162], [8.786, 10.09, 6.599], [9.801, 9.493, 12.417], [5.022, 8.399, 10.516], [3.552, 8.081, 12.705], [1.553, 7.498, 9.103], [9.752, 8.802, 6.336], [9.444, 0.815, 5.748], [1.853, 4.984, 5.771], [9.259, 0.941, 14.63], [0.06, 5.19, 10.407], [5.028, 8.372, 13.453], [8.937, 0.114, 13.24], [0.153, 0.387, 15.254], [4.896, 0.842, 12.872], [5.819, 2.477, 10.17], [0.121, 3.906, 9.341], [8.699, 10.322, 8.215], [7.506, 8.386, 9.584], [6.526, 5.173, 11.005], [5.619, 4.658, 13.498], [1.554, 2.576, 12.446], [0.867, 9.506, 12.702], [2.088, 3.343, 7.705], [9.005, 5.355, 10.765], [8.344, 9.802, 9.721], [4.588, 3.108, 9.395], [8.108, 2.991, 10.947], [6.288, 1.671, 12.497], [5.295, 6.881, 6.736], [3.721, 7.836, 19.386], [7.792, 0.572, 23.608], [7.463, 9.322, 21.794], [4.81, 6.028, 19.381], [7.647, 0.604, 17.739], [6.228, 7.569, 19.944], [10.232, 0.577, 23.557], [4.935, 9.329, 21.598], [6.192, 9.322, 17.8], [0.26, 3.898, 13.576], [1.101, 4.072, 22.083], [2.54, 4.071, 23.61], [4.982, 7.577, 23.556], [8.937, 5.822, 23.183], [8.656, 4.183, 19.782], [7.791, 4.072, 23.612], [2.214, 2.322, 21.795], [9.795, 2.504, 19.502], [7.611, 7.649, 17.928], [5.79, 1.566, 17.555], [7.296, 4.279, 18.031], [6.17, 0.564, 19.982], [2.541, 0.571, 23.609], [8.857, 0.59, 19.492], [8.782, 9.341, 17.679], [0.902, 0.557, 19.992], [7.464, 2.324, 21.796], [3.686, 5.822, 23.184], [3.687, 9.321, 23.183], [6.351, 4.074, 22.084], [0.906, 7.585, 19.952], [9.948, 5.795, 19.48], [9.962, 9.375, 19.469], [2.213, 9.322, 21.795], [3.148, 2.594, 18.456], [8.87, 7.651, 19.582], [6.727, 4.189, 16.187], [7.787, 7.362, 15.81], [8.292, 2.511, 17.969], [5.731, 4.033, 19.515], [3.752, 0.191, 19.044], [9.357, 2.515, 14.116], [4.885, 2.064, 19.245], [1.1, 0.572, 22.084], [8.937, 2.323, 23.185], [10.232, 4.078, 23.553], [10.186, 2.329, 21.599], [0.642, 6.015, 17.854], [7.792, 7.572, 23.609], [1.101, 7.572, 22.081], [8.937, 9.322, 23.184], [2.541, 7.571, 23.607], [10.185, 9.332, 21.598], [10.185, 5.831, 21.598], [5.117, 9.31, 19.536], [7.991, 0.862, 15.675], [0.937, 9.402, 17.999], [2.081, 7.32, 18.247], [2.214, 5.821, 21.795], [1.969, 0.95, 18.31], [6.351, 7.572, 22.083], [0.714, 4.102, 19.932], [6.35, 0.572, 22.083], [1.473, 3.625, 15.018], [7.464, 5.822, 21.797], [10.232, 7.577, 23.554], [5.994, 6.216, 17.802], [3.686, 2.321, 23.185], [4.936, 2.328, 21.601], [4.981, 4.076, 23.556], [4.982, 0.574, 23.555], [4.935, 5.831, 21.599], [2.135, 1.492, 14.432], [4.671, 10.236, 16.215], [1.138, 9.369, 16.156], [6.686, 2.806, 14.576], [4.957, 8.324, 15.023], [5.852, 6.113, 15.431], [9.842, 5.581, 14.217], [1.712, 4.097, 17.398], [8.556, 5.814, 17.888], [4.195, 5.992, 11.426], [4.512, 1.262, 14.375], [9.182, 7.218, 14.64], [2.458, 0.316, 16.38], [3.245, 5.628, 18.245], [2.46, 8.145, 16.418], [1.22, 7.367, 12.948], [0.497, 2.234, 17.902], [0.827, 5.124, 11.836]]}, "structure_after_r2SCAN": {"cell_angstrom": [10.5, 10.5, 29.0], "elements": "O Si O Si O O O Si Si Si Si O O O O O O O Si O O O O O O O O Si Si O O O Si Si Si Si O O O O O Si O Si Si O O Si O O O Si Si Si O O Si O O O O O O O O O O Si Si O O Si O O O Hf Hf O O O O Hf Hf O O Hf O O O Hf Hf O Hf O O O O O O Hf Hf Hf O Hf Hf O O O O O O O O O Hf Hf Hf O O O O Hf Hf O O O Hf O O Hf O Hf Hf O Hf O O O O Hf O O O O Ca Ca Ti Ca O Ca O Ca O O O Ti O O O Ca O O", "tags": "000111001000100001110011001000101100001100001110000111111100111110111110122111221122221221111121112222111211111111122221222222111121212122122222111111111111111111", "positions_angstrom": [[5.39, 8.342, 6.022], [2.246, 3.444, 6.106], [2.34, 6.485, 8.09], [3.829, 7.535, 11.132], [0.299, 6.633, 9.592], [5.478, 9.816, 12.761], [1.194, 2.421, 5.388], [0.856, 8.887, 6.604], [7.819, 4.438, 10.263], [4.861, 2.137, 6.72], [2.404, 6.354, 6.461], [0.125, 1.775, 7.713], [9.656, 9.553, 10.65], [1.341, 10.381, 6.167], [5.27, 7.155, 8.338], [6.27, 3.005, 6.732], [5.158, 4.375, 8.581], [1.649, 1.768, 9.859], [2.559, 2.196, 11.146], [6.014, 7.086, 12.837], [3.773, 2.955, 5.813], [7.704, 4.504, 8.616], [0.026, 8.293, 15.114], [3.51, 3.36, 10.485], [3.962, 6.274, 6.092], [1.108, 8.76, 8.202], [2.433, 7.82, 10.404], [6.443, 4.4, 7.585], [5.823, 9.786, 6.636], [7.312, 9.922, 6.047], [7.448, 0.348, 10.436], [1.628, 7.661, 5.866], [5.562, 5.587, 12.193], [7.074, 1.8, 10.95], [0.986, 2.712, 8.693], [5.941, 8.342, 9.193], [6.418, 5.698, 6.593], [5.719, 9.681, 8.264], [3.669, 1.117, 11.79], [9.222, 8.089, 12.796], [4.353, 1.982, 8.272], [0.433, 1.247, 6.21], [5.031, 0.62, 6.162], [8.786, 10.09, 6.599], [9.908, 9.505, 12.282], [5.01, 8.417, 10.499], [3.602, 8.05, 12.678], [1.553, 7.498, 9.103], [9.752, 8.802, 6.336], [9.444, 0.815, 5.748], [1.853, 4.984, 5.771], [9.387, 1.079, 14.391], [0.068, 5.224, 10.356], [5.094, 8.363, 13.368], [9.104, 0.231, 13.013], [0.317, 0.594, 15.0], [4.976, 0.851, 12.759], [5.932, 2.433, 10.06], [0.121, 3.906, 9.341], [8.699, 10.322, 8.215], [7.513, 8.356, 9.565], [6.542, 5.062, 11.02], [5.464, 4.63, 13.452], [1.597, 2.617, 12.352], [0.962, 9.434, 12.618], [2.088, 3.343, 7.705], [9.022, 5.346, 10.779], [8.383, 9.754, 9.697], [4.654, 3.087, 9.389], [8.208, 2.945, 10.863], [6.357, 1.687, 12.412], [5.295, 6.881, 6.736], [3.949, 8.01, 18.937], [8.054, 0.737, 23.24], [7.726, 9.487, 21.427], [5.001, 6.18, 19.04], [7.825, 0.735, 17.531], [6.45, 7.736, 19.579], [10.495, 0.742, 23.189], [5.198, 9.494, 21.23], [6.397, 9.484, 17.486], [0.356, 4.014, 13.445], [1.364, 4.237, 21.715], [2.803, 4.236, 23.242], [5.244, 7.742, 23.189], [9.2, 5.987, 22.815], [8.918, 4.359, 19.447], [8.054, 4.237, 23.244], [2.477, 2.487, 21.428], [10.034, 2.655, 19.152], [7.798, 7.802, 17.678], [5.985, 1.772, 17.157], [7.559, 4.461, 17.735], [6.442, 0.738, 19.568], [2.804, 0.736, 23.242], [9.115, 0.742, 19.207], [8.971, 9.489, 17.413], [1.157, 0.698, 19.637], [7.726, 2.488, 21.428], [3.949, 5.986, 22.816], [3.95, 9.486, 22.815], [6.614, 4.239, 21.717], [1.168, 7.731, 19.576], [10.203, 5.973, 19.128], [10.204, 9.516, 19.132], [2.476, 9.487, 21.427], [3.375, 2.748, 18.093], [9.107, 7.8, 19.303], [7.064, 4.365, 15.88], [7.779, 7.496, 15.578], [8.49, 2.645, 17.694], [5.96, 4.183, 19.191], [3.992, 0.364, 18.678], [9.452, 2.654, 13.924], [5.112, 2.244, 18.87], [1.363, 0.737, 21.716], [9.2, 2.488, 22.817], [10.495, 4.242, 23.186], [10.449, 2.494, 21.231], [0.865, 6.177, 17.484], [8.055, 7.737, 23.241], [1.364, 7.737, 21.714], [9.199, 9.487, 22.816], [2.804, 7.736, 23.24], [10.448, 9.496, 21.23], [10.448, 5.996, 21.23], [5.315, 9.472, 19.194], [8.132, 0.946, 15.439], [1.167, 9.525, 17.654], [2.285, 7.483, 17.816], [2.476, 5.986, 21.427], [2.196, 1.092, 17.961], [6.614, 7.737, 21.716], [0.982, 4.265, 19.552], [6.613, 0.737, 21.715], [1.653, 3.821, 14.822], [7.727, 5.986, 21.429], [10.495, 7.742, 23.186], [6.235, 6.302, 17.531], [3.949, 2.486, 22.817], [5.199, 2.493, 21.233], [5.244, 4.241, 23.188], [5.245, 0.739, 23.188], [5.198, 5.996, 21.232], [2.329, 1.727, 14.312], [4.852, 10.329, 15.982], [1.239, 9.528, 15.801], [6.632, 2.757, 14.577], [5.067, 8.347, 14.934], [5.901, 6.152, 15.26], [10.076, 5.759, 14.079], [1.934, 4.252, 17.13], [8.803, 6.008, 17.557], [4.203, 5.98, 11.327], [4.636, 1.341, 14.249], [9.186, 7.312, 14.47], [2.652, 0.406, 16.084], [3.489, 5.8, 17.834], [2.485, 8.198, 15.906], [1.314, 7.338, 13.069], [0.719, 2.365, 17.552], [0.918, 5.19, 11.73]]}, "run_times": ["melt and quench of 2 cells with the learned potential PET-MAD, 64 runs (162 atoms): 3,599 to 6,695 s each on 4 vCPUs (AMD EPYC, Intel Xeon).", "r²SCAN relaxation, 128 runs (162 atoms): 122 to 796 s each on 16 vCPUs (AMD EPYC, Intel Xeon).", "HSE06 single point, 4 runs (162 atoms): 448 to 781 s each on 16 vCPUs (AMD EPYC, Intel Xeon)."]}